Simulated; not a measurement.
{"formula": "K3BiO3", "space_group": "I-43m", "property": "shifts of the vibrations at Γ with pressure", "method": {"name": "harmonic modes at Γ, from force constants by perturbation theory in r²SCAN, in cells with 2% less and more volume, with the shape and atoms relaxed", "program": "The DFT code, with our own scripts for the modes and their slopes", "known_error": "In our tests on 14 insulators without moments, half of 62 measured slopes, all under 10 cm⁻¹ per GPa, were met within 0.4, and nine in ten within 1.1."}, "notes": ["A Grüneisen parameter is −d ln ν/d ln V, and a slope is that times the frequency over the bulk modulus, both at zero pressure and 0 K.", "In our tests, two codes' Grüneisen parameters differed by up to 0.15 for lines above 170 cm⁻¹, and mostly by up to 0.4 for those from 90 to 150, and none under 90 was compared. For a line near 90 cm⁻¹ that pressure softens fast, they were −5.9 and −4.4.", "Polar modes are taken at their transverse frequencies.", "The vibrations are calculated without spin–orbit coupling, which can shift them with such heavy atoms.", "The remaining notes are on the crystal's structure and ground state.", "With spin–orbit coupling a gap in r²SCAN is usually too narrow, so it needn't be nearer the real one than the gap without."], "caution": "The crystal's structure or ground state is in some doubt; see the notes after the results.", "structure": {"cell": {"a": 10.69}, "sites": [["K", "24g", 0.1217, 0.1217, 0.3944], ["Bi", "8c", 0.3522, 0.3522, 0.3522], ["O", "24g", 0.1321, 0.1321, 0.6592]], "relaxed_in": "r²SCAN", "starting_structure": "a calculated one from the Materials Project"}, "values": {"highest_mode_slope_cm-1_per_GPa": 7.6, "highest_mode_gruneisen_parameter": 0.38, "least_gruneisen_parameter_of_modes_from_50_cm-1": 0.0, "modes": [{"frequency_cm-1": 51, "symmetry": "E", "allowed_in": "Raman", "gruneisen_parameter": 2.0, "slope_cm-1_per_GPa": 3.5, "kinetic_energy_and_motion": "Bi 83%; shifts BiO₃ groups"}, {"frequency_cm-1": 56, "symmetry": "T1", "allowed_in": "neither Raman nor infrared", "gruneisen_parameter": 0.0, "slope_cm-1_per_GPa": 0.0, "kinetic_energy_and_motion": "Bi 84%; shifts BiO₃ groups"}, {"frequency_cm-1": 58, "symmetry": "T2", "allowed_in": "Raman and infrared", "gruneisen_parameter": 0.6, "slope_cm-1_per_GPa": 1.1, "kinetic_energy_and_motion": "Bi 76%; shifts BiO₃ groups"}, {"frequency_cm-1": 63, "symmetry": "A1", "allowed_in": "Raman", "gruneisen_parameter": 0.7, "slope_cm-1_per_GPa": 1.5, "kinetic_energy_and_motion": "Bi 80%; shifts BiO₃ groups"}, {"frequency_cm-1": 82, "symmetry": "T1", "allowed_in": "neither Raman nor infrared", "gruneisen_parameter": 1.7, "slope_cm-1_per_GPa": 4.8, "kinetic_energy_and_motion": "K 98%"}, {"frequency_cm-1": 85, "symmetry": "T2", "allowed_in": "Raman and infrared", "gruneisen_parameter": 1.8, "slope_cm-1_per_GPa": 5.2, "kinetic_energy_and_motion": "K 84%"}, {"frequency_cm-1": 99, "symmetry": "E", "allowed_in": "Raman", "gruneisen_parameter": 1.8, "slope_cm-1_per_GPa": 5.9, "kinetic_energy_and_motion": "K 97%"}, {"frequency_cm-1": 108, "symmetry": "T2", "allowed_in": "Raman and infrared", "gruneisen_parameter": 0.7, "slope_cm-1_per_GPa": 2.6, "kinetic_energy_and_motion": "K 79%"}, {"frequency_cm-1": 109, "symmetry": "T1", "allowed_in": "neither Raman nor infrared", "gruneisen_parameter": 1.2, "slope_cm-1_per_GPa": 4.4, "kinetic_energy_and_motion": "K 84%"}, {"frequency_cm-1": 116, "symmetry": "A1", "allowed_in": "Raman", "gruneisen_parameter": 1.7, "slope_cm-1_per_GPa": 6.7, "kinetic_energy_and_motion": "K 98%"}, {"frequency_cm-1": 116, "symmetry": "A2", "allowed_in": "neither Raman nor infrared", "gruneisen_parameter": 2.8, "slope_cm-1_per_GPa": 11.1, "kinetic_energy_and_motion": "K 97%"}, {"frequency_cm-1": 117, "symmetry": "T2", "allowed_in": "Raman and infrared", "gruneisen_parameter": 1.4, "slope_cm-1_per_GPa": 5.6, "kinetic_energy_and_motion": "K 88%"}, {"frequency_cm-1": 141, "symmetry": "T1", "allowed_in": "neither Raman nor infrared", "gruneisen_parameter": 1.0, "slope_cm-1_per_GPa": 4.9, "kinetic_energy_and_motion": "K 91%"}, {"frequency_cm-1": 147, "symmetry": "T2", "allowed_in": "Raman and infrared", "gruneisen_parameter": 0.8, "slope_cm-1_per_GPa": 4.0, "kinetic_energy_and_motion": "K 85%"}, {"frequency_cm-1": 158, "symmetry": "E", "allowed_in": "Raman", "gruneisen_parameter": 0.9, "slope_cm-1_per_GPa": 5.1, "kinetic_energy_and_motion": "K 85%"}, {"frequency_cm-1": 162, "symmetry": "T1", "allowed_in": "neither Raman nor infrared", "gruneisen_parameter": 1.7, "slope_cm-1_per_GPa": 9.2, "kinetic_energy_and_motion": "K 97%"}, {"frequency_cm-1": 180, "symmetry": "E", "allowed_in": "Raman", "gruneisen_parameter": 1.28, "slope_cm-1_per_GPa": 7.9, "kinetic_energy_and_motion": "K 91%"}, {"frequency_cm-1": 183, "symmetry": "T1", "allowed_in": "neither Raman nor infrared", "gruneisen_parameter": 1.8, "slope_cm-1_per_GPa": 11.3, "kinetic_energy_and_motion": "O 96%; turns BiO₃ groups"}, {"frequency_cm-1": 183, "symmetry": "T2", "allowed_in": "Raman and infrared", "gruneisen_parameter": 1.13, "slope_cm-1_per_GPa": 7.0, "kinetic_energy_and_motion": "K 93%"}, {"frequency_cm-1": 186, "symmetry": "A1", "allowed_in": "Raman", "gruneisen_parameter": 0.91, "slope_cm-1_per_GPa": 5.7, "kinetic_energy_and_motion": "K 92%"}, {"frequency_cm-1": 209, "symmetry": "A2", "allowed_in": "neither Raman nor infrared", "gruneisen_parameter": 1.38, "slope_cm-1_per_GPa": 9.8, "kinetic_energy_and_motion": "O 97%; turns BiO₃ groups"}, {"frequency_cm-1": 213, "symmetry": "T2", "allowed_in": "Raman and infrared", "gruneisen_parameter": 1.96, "slope_cm-1_per_GPa": 14.2, "kinetic_energy_and_motion": "O 80%, K 19%; turns BiO₃ groups"}, {"frequency_cm-1": 224, "symmetry": "E", "allowed_in": "Raman", "gruneisen_parameter": 1.6, "slope_cm-1_per_GPa": 12.2, "kinetic_energy_and_motion": "O 85%; turns BiO₃ groups"}, {"frequency_cm-1": 225, "symmetry": "T1", "allowed_in": "neither Raman nor infrared", "gruneisen_parameter": 1.77, "slope_cm-1_per_GPa": 13.6, "kinetic_energy_and_motion": "O 84%, K 16%; turns BiO₃ groups"}, {"frequency_cm-1": 282, "symmetry": "T2", "allowed_in": "Raman and infrared", "gruneisen_parameter": 1.1, "slope_cm-1_per_GPa": 10.6, "kinetic_energy_and_motion": "O 91%; bends BiO₃ groups"}, {"frequency_cm-1": 290, "symmetry": "A1", "allowed_in": "Raman", "gruneisen_parameter": 1.06, "slope_cm-1_per_GPa": 10.4, "kinetic_energy_and_motion": "O 92%; bends BiO₃ groups"}, {"frequency_cm-1": 305, "symmetry": "E", "allowed_in": "Raman", "gruneisen_parameter": 0.79, "slope_cm-1_per_GPa": 8.2, "kinetic_energy_and_motion": "O 92%; bends BiO₃ groups"}, {"frequency_cm-1": 312, "symmetry": "T1", "allowed_in": "neither Raman nor infrared", "gruneisen_parameter": 0.96, "slope_cm-1_per_GPa": 10.2, "kinetic_energy_and_motion": "O 97%; bends BiO₃ groups"}, {"frequency_cm-1": 315, "symmetry": "T2", "allowed_in": "Raman and infrared", "gruneisen_parameter": 0.85, "slope_cm-1_per_GPa": 9.1, "kinetic_energy_and_motion": "O 95%; bends BiO₃ groups"}, {"frequency_cm-1": 494, "symmetry": "T2", "allowed_in": "Raman and infrared", "gruneisen_parameter": 0.43, "slope_cm-1_per_GPa": 7.2, "kinetic_energy_and_motion": "O 92%; stretches Bi–O antisymmetrically"}, {"frequency_cm-1": 509, "symmetry": "T1", "allowed_in": "neither Raman nor infrared", "gruneisen_parameter": 0.37, "slope_cm-1_per_GPa": 6.4, "kinetic_energy_and_motion": "O 92%; stretches Bi–O antisymmetrically"}, {"frequency_cm-1": 510, "symmetry": "E", "allowed_in": "Raman", "gruneisen_parameter": 0.44, "slope_cm-1_per_GPa": 7.6, "kinetic_energy_and_motion": "O 92%; stretches Bi–O antisymmetrically"}, {"frequency_cm-1": 563, "symmetry": "T2", "allowed_in": "Raman and infrared", "gruneisen_parameter": 0.32, "slope_cm-1_per_GPa": 6.2, "kinetic_energy_and_motion": "O 95%; stretches Bi–O symmetrically"}, {"frequency_cm-1": 586, "symmetry": "A1", "allowed_in": "Raman", "gruneisen_parameter": 0.38, "slope_cm-1_per_GPa": 7.6, "kinetic_energy_and_motion": "O 95%; stretches Bi–O symmetrically"}], "bulk_modulus_GPa": 29}, "ground_state": {"method": "r²SCAN", "program": "dft", "energy_above_hull_meV_per_atom": 0, "magnetic_order": "none"}, "notes_on_the_results": {"notes": ["A separate calculation of its harmonic spectrum, by frozen waves, found no imaginary mode at its own wavevectors.", "The remaining notes are on the crystal's structure and ground state.", "Learned potentials relaxed some other structures of this formula and put them higher, and DFT didn't calculate them, so one may still be lower.", "Without spin–orbit coupling, a wide gap in r²SCAN of an oxide of Bi is typically within about 10% of the measured edge of absorption."]}, "run_times": {"this_property": ["r²SCAN relaxation in a fixed cell, 3 runs (28 atoms, 4×4×4 k-mesh): from 21 s (3 steps) to 29 s (4 steps) on 16 vCPUs (AMD EPYC), summing to 78 s.", "r²SCAN DFPT Γ-point phonons with their ground state, 3 runs (28 atoms, 3×3×3 k-mesh): 43 to 75 s each on 16 vCPUs (Intel Xeon), summing to 3.2 min.", "Together these used 72 vCPU-minutes."]}}